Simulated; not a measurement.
{"formula": "SrCo(PO4)2", "space_group": "C2/m", "property": "band gap and magnetic moments under pressure", "method": {"name": "r²SCAN+U (U = 2.3 eV on Co), from cells of slightly less and more volume with the shape and atoms relaxed, at 0 K", "program": "dft", "known_error": "In our tests of r²SCAN on nine mostly stiff crystals without moments, the gap's dE/d ln V was on average 1.0 eV from the measured one and its dE/dP 7 meV per GPa, though a soft crystal's error per GPa can be many times that, and those tests say nothing of a magnet's slopes."}, "notes": ["The remaining notes are on the crystal's structure and ground state.", "In our tests on oxides, the gap in r²SCAN with a U missed measured ones by 0.5 eV on average, and was about as often too wide as too narrow.", "r²SCAN+U can choose the wrong magnetic order, or give one to a crystal that really has none."], "caution": "Some of these results are doubtful; see the notes after them.", "values": {"gap_slope_with_pressure_meV_per_GPa": -4.2, "gap_slope_with_log_volume_eV": 0.32, "least_direct_gap_slope_with_log_volume_eV": null, "log_moment_slope_with_log_volume": 1.54, "hydrostatic_bulk_modulus_GPa": 76.3}, "structure": {"cell": {"a": 7.699, "b": 5.089, "c": 7.319, "beta": 94.97}, "sites": [["Sr", "2a", 0, 0, 0], ["Co", "2c", 0, 0, 0.5], ["P", "4i", 0.3721, 0, 0.7037], ["O", "4i", 0.2349, 0, 0.5371], ["O", "4i", 0.3105, 0, 0.894], ["O", "8j", 0.0133, 0.2505, 0.3114]], "relaxed_in": "r²SCAN+U (U = 2.3 eV on Co)", "starting_structure": "a calculated one from the Alexandria database"}, "ground_state": {"method": "r²SCAN+U", "program": "dft", "energy_above_hull_meV_per_atom": 88, "band_gap_eV": 0.78, "magnetic_order": "antiferromagnetic"}, "notes_on_the_results": {"notes": ["With 2% less and more volume (steps of 0.02 in ln V), and the shape and atoms relaxed, in the same magnetic order, the pressure changes by +1.59 and −1.46 GPa, which is a bulk modulus of 76.3 GPa. Each 1% of volume changes a by 0.45%, b by 0.11% and c by 0.42%, and the angles too.", "The r²SCAN+U gap changes by −5 meV when squeezed and by +8 meV when stretched, so dE/d ln V is 0.32 eV and dE/dP is −4.2 meV per GPa.", "The least direct gap changes by −15 meV when squeezed and by −4 meV when stretched. Those make no single slope. The squeezed side alone gives a dE/d ln V of 0.75 eV and the stretched side −0.18, and neither counts as a result.", "The integral of the spin density's size, which is 0.11 μB per atom, changes by −2.81% when squeezed and by +3.35% when stretched, so d ln m/d ln V is 1.54.", "A slope of under 1 eV in the volume is within the method's error, so even its sign is unsure."]}, "run_times": {"this_property": ["r²SCAN+U relaxation in a fixed cell, 7 runs (24 atoms, 135 k-points, spin-polarised): from 21 s (2 steps) to 44 s (6 steps) on 16 vCPUs, summing to 3.7 min.", "r²SCAN+U single point with band energies, 3 runs (24 atoms, 135 k-points, bands at 41 k-points, spin-polarised): 20 to 22 s each on 16 vCPUs, summing to 64 s.", "Together these used 77 vCPU-minutes."]}}